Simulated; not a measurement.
{"fragment": "H", "formula": "H", "covered_by": "CH3*, 7 in the cell, or 7.5 a nm²", "face": "NiAl(110)", "about": "Part of a network of reactions for the thermal atomic layer deposition of NiAl on itself. The slab was cut from the crystal at rev-vdW-DF2's lattice (a = 2.881 Å), and is 6.2 Å thick, with its lowest 50% of atoms held and Al and Ni outermost. In rev-vdW-DF2 it had the lowest surface energy of 8 endings of 5 low-index faces that aren't polar, each in its smallest cell, at chemical potentials midway between those of the film's equilibria with its two neighbouring solids. In rev-vdW-DF2's tests of this slab with Cl, CO and an adatom, a finer k-mesh than the energies' moved an energy of adsorption by up to 0.02 eV (1.2%), a wider cell (where the site was the same) by 0.01 eV (1.1%), and more held layers by 0.04 eV (2.9%), where the percentages are of those energies' mean size.", "method": "Plane-wave PAW DFT in our DFT code. rev-vdW-DF2 made the structures and vibrations, from starts that learned potentials proposed, and r²SCAN+rVV10, optB88-vdW and RPBE are single points on those structures. optB88-vdW is close kin to rev-vdW-DF2, so their agreement shows little. RPBE has no dispersion, so it binds large fragments too weakly, to the slab and to each other. A star marks what is adsorbed. Energies are electronic, with no zero-point energy unless they say so. PET-MAD ran with D3 dispersion. The slab is Al32Ni32, with its lowest 32 atoms held, in a cell of 0.94 nm² by 22.5 Å, with a dipole correction. Its k-mesh is 2×2 shifted for structures and 3×3 for energies, which are extrapolated from a Gaussian smearing of 0.2 eV. Each energy had a search for lower electronic states. rev-vdW-DF2's also tested for a magnet, and the other methods have spin only where it found one. In a bond or a structure the slab's atoms are marked (s) and the layer's (l), and z is from the slab's highest atom under the layer alone. Atoms count as bonded within 1.22 times the sum of their covalent radii plus 0.1 Å, and hollows of different stacking aren't told apart. Wavenumbers are with the slab held still, so by the reduced mass the stretch of a bond to one of its atoms is too low, by up to about half where that atom is much the lighter. The layer is held still too, so the stretch of a heavy atom's bond to one of its light atoms can be several times too low. The layer's copies are spectators, and whatever the equation names is added to them. Every structure has that same count, which stay whole on the slab but are arranged anew, and its energy is taken against the layer alone, as its own search arranged it, which needn't be the lowest way. What is added can squeeze the spectators into the rest of a small cell, which can cost more than on a wide face at this coverage. Only a metal atom that is added, bare or in a complex, may bond to spectators, and not if one of its ligands is their like. Any other bond to one counts as another species, and so as another step. Whether such a layer would form, or last at a process's temperature, isn't tested here.", "the_layer_alone_in_rev-vdW-DF2": {"copies_by_their_bonds": {"C to 1 Al and 2 Ni": 4, "C to 1 Al": 3}}, "known_errors": ["Against 9 binding energies of H, O and small molecules on Ru, Rh and Ir, derived from measurements, the mean absolute error was 0.33 eV (29% of the mean size) in rev-vdW-DF2, 0.49 (43%) in r²SCAN+rVV10, 0.33 (29%) in optB88-vdW and 0.29 (25%) in RPBE. In rev-vdW-DF2, all of them were too strong. RPBE's error is mostly that of NH₃ and two alkanes, which it binds too weakly or not at all. In rev-vdW-DF2, 7 differences between them of over 0.2 eV (0.61 on average) were 25% off, and 100% had the right sign. So rev-vdW-DF2 missed our pass mark (0.2 eV and 25%, with differences under 50% off and 85% right in sign). Trends between faces are barely tested. No measured case had a halogen, a precursor or a large ligand, or was on Mo or a compound.", "That check is of clean faces. Among spectators only two values were checked, water's binding among O on Ru and CO's barrier to burning among O on Rh (with 0.44 of a layer, against the measured 0.5), and the mean absolute error was 0.18 eV (20% of the mean size) in rev-vdW-DF2, 0.33 (37%) in r²SCAN+rVV10, 0.18 (21%) in optB88-vdW and 0.27 (30%) in RPBE. These are too few for a pass.", "A lower arrangement may exist. A fragment that is no step's reactant has seldom had such a start.", "Of 161 random states and tops on covered faces, a search twice as long from another seed found one lower by over 0.1 eV for 29 (18%), by 1.12 eV at most, and only a higher one for 25. It found one for 1 of the 2 that had none.", "In 14 random cases with no spin in the narrower cells, VASP's r²SCAN+rVV10 gave the saddles' heights over their two ends within 0.008 eV of this program's on average (1.0% of their mean size), and 0.04 eV at worst."], "search": "The learned potential PET-MAD relaxed 72 starts, and then 32 changes to the lowest. Some were set aside, as a spectator rose out of contact with the slab (8 starts); a spectator broke up (4 starts). Another learned potential relaxed the lowest again. DFT relaxed 5 of the proposed structures.", "reaction": "0.5 H2(g) → H*", "its_energy_eV": {"covered": {"rev-vdW-DF2": -0.34, "r²SCAN+rVV10": -0.49, "optB88-vdW": -0.29, "RPBE": -0.2, "range": "0.29 eV, 88% of their mean size (0.20 eV without RPBE)", "signs": "agree"}, "clean": {"rev-vdW-DF2": -0.31, "r²SCAN+rVV10": -0.45, "optB88-vdW": -0.25, "RPBE": -0.18}}, "rise_from_the_clean_face_eV": {"rev-vdW-DF2": -0.03, "r²SCAN+rVV10": -0.04, "optB88-vdW": -0.04, "RPBE": -0.02, "range": "0.02 eV, of values near zero (0.01 eV without RPBE)", "signs": "too near zero to tell"}, "in_rev-vdW-DF2": {"bonded": "H to 1 Al and 2 Ni", "bonded_on_the_clean_face": "H to 1 Al and 2 Ni", "bonds_to_the_slab_Å": {"H1–Ni(s)": [1.7, 1.7], "H1–Al(s)": [2.0]}, "bader_charge_e": -0.41, "work_function_eV": {"the_layer_alone": 4.27, "with_it": 4.24}, "wavenumbers_cm-1": "473 936 1140", "to_the_nearest_spectators_Å": ["H1–H(l) 2.63", "H1–H(l) 2.84", "H1–H(l) 2.84"], "structure_Å": "H1 0.00 0.00 0.63; Al(s) -1.45 1.02 -0.28; Ni(s) -0.52 -1.23 -0.42; Ni(s) 0.99 0.90 -0.42; H(l) -1.86 1.31 1.95; H(l) -2.02 -1.00 2.35; H(l) 0.26 2.24 2.35"}, "run_times": ["a search for a fragment's layers with the learned potential PET-MAD (128 atoms): 3,520 s on 16 vCPUs (AMD EPYC).", "anneals by molecular dynamics, and relaxations with a learned potential, and not DFT (92 atoms): 120 s on one shared H100.", "relaxations with a learned potential, and not DFT, 2 runs (92 to 93 atoms): 2 to 3 s each on one shared H100.", "rev-vdW-DF2 relaxation of a slab in our DFT code, 10 runs (92 to 93 atoms): 35 to 152 s each on 16 vCPUs (AMD EPYC, Intel Xeon).", "rev-vdW-DF2 single point on a slab in our DFT code, with a search for lower electronic states, 6 runs (92 to 93 atoms): 15 to 328 s each on 16 vCPUs (AMD EPYC, Intel Xeon).", "a search for a fragment's poses with the learned potential PET-MAD (65 atoms): 31 s on 16 vCPUs (AMD EPYC).", "a search for a fragment's poses among spectators with the learned potential PET-MAD (93 atoms): 176 s on 16 vCPUs (AMD EPYC).", "r²SCAN+rVV10 single point on a slab in our DFT code, with a search for lower electronic states, 3 runs (92 to 93 atoms): 82 to 155 s each on 16 vCPUs (AMD EPYC, Intel Xeon).", "optB88-vdW single point on a slab in our DFT code, with a search for lower electronic states, 3 runs (92 to 93 atoms): 28 to 47 s each on 16 vCPUs (AMD EPYC, Intel Xeon).", "RPBE single point on a slab in our DFT code, with a search for lower electronic states, 3 runs (92 to 93 atoms): 21 to 48 s each on 16 vCPUs (AMD EPYC, Intel Xeon).", "rev-vdW-DF2 force constants of an adsorbate by finite differences in our DFT code (93 atoms): 51 s on 16 vCPUs (AMD EPYC)."]}